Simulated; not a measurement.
{"formula": "CaFeSnF6", "space_group": "P4_2nm", "property": "electronic permittivity and Born charges", "method": {"name": "HSE06 perturbation theory, with the ions held, on the structure from r²SCAN+U (U = 2.5 eV on Fe), in its magnetic order", "program": "dft", "known_error": "In our tests of HSE06 on 15 magnetic insulators, beside four in which it gave no value or didn't finish, the electronic permittivity was typically 6% from the measured one, and no crystal's mean error was much over 10%, except in two compounds of Eu, whose values were 20 and 51% too high."}, "notes": ["The indices and the reflectance, at normal incidence, hold well below the gap and above the vibrations, and the polarisability is by Clausius and Mossotti's relation. A single permittivity is a mean over directions, and the single index and the reflectance follow from the mean electronic permittivity. The principal indices are listed lowest first, and the birefringence is their spread.", "Tensors have x along a and y in the plane of a and b, and a Born tensor is that of the atom at its site's listed position, with a row for each direction of the field. An element's sites are numbered in the structure's order.", "The values leave out spin–orbit coupling.", "The remaining notes are on the crystal's structure and ground state.", "In our tests on five chlorides and bromides, the gap in r²SCAN with a U was up to 1.5 eV too narrow. We have tested no fluoride, whose gap may be several eV too narrow.", "r²SCAN+U can choose the wrong magnetic order, or give one to a crystal that really has none."], "caution": "Some of these results are doubtful; see the notes after them.", "values": {"electronic_permittivity": 2.5, "refractive_index": 1.58, "principal_refractive_indices": [1.575, 1.575, 1.596], "birefringence": 0.021, "reflectance_below_the_gap": 0.051, "electronic_polarisability_Å3_per_formula_unit": 11.3, "electronic_permittivity_tensor": [[2.48, 0, 0], [0, 2.48, 0], [0, 0, 2.55]], "born_charges_e": [{"site": "Ca", "mean": 2.48, "tensor": [[2.42, -0.08, 0], [-0.08, 2.42, 0], [0, 0, 2.6]]}, {"site": "Fe", "mean": 2.33, "tensor": [[2.26, -0.46, 0], [-0.46, 2.26, 0], [0, 0, 2.47]]}, {"site": "Sn", "mean": 2.96, "tensor": [[2.84, -0.5, 0], [-0.5, 2.84, 0], [0, 0, 3.19]]}, {"site": "F1", "mean": -1.33, "tensor": [[-1.47, -0.81, 0.11], [-0.81, -1.47, 0.11], [0.05, 0.05, -1.06]]}, {"site": "F2", "mean": -1.28, "tensor": [[-1.06, -0.49, 0.37], [-0.49, -1.06, 0.37], [0.32, 0.32, -1.73]]}, {"site": "F3", "mean": -1.27, "tensor": [[-1.24, -0.62, -0.11], [-0.62, -1.24, -0.11], [-0.16, -0.16, -1.34]]}]}, "structure": {"cell": {"a": 5.165, "c": 10.591}, "sites": [["Ca", "2a", 0, 0, 0], ["Fe", "2a", 0, 0, 0.3359], ["Sn", "2a", 0, 0, 0.664], ["F", "4c", 0.179, 0.179, 0.1745], ["F", "4c", 0.1874, 0.1874, 0.5014], ["F", "4c", 0.2331, 0.2331, 0.8604]], "relaxed_in": "r²SCAN+U (U = 2.5 eV on Fe)", "starting_structure": "a calculated one from the Alexandria database"}, "ground_state": {"method": "r²SCAN+U", "program": "dft", "energy_above_hull_meV_per_atom": 102, "magnetic_order": "ferromagnetic", "kind_of_order_is_decided_in_this_method": false}, "notes_on_the_results": {"notes": ["Those differ slightly, which adds to the error of any difference between the runs, and can by itself fail a check.", "The field's k-mesh was a little too coarse. So HSE06's response is corrected by half of the change that PBEsol+U shows from that mesh to a converged one, since HSE06's electronic permittivity changed by about that share in our tests. Uncorrected, the mean electronic permittivity is 2.49.", "The structure's stability wasn't tested in HSE06. In r²SCAN+U a vibration at Γ is imaginary, at 46i cm⁻¹.", "The remaining notes are on the crystal's structure and ground state.", "The magnetic order is undecided, since the lowest states are too close to rank with confidence."]}, "run_times": {"this_property": ["HSE06 single point (18 atoms, 8 k-points, spin-polarised): 83 s on 16 vCPUs (Intel Xeon).", "HSE06 DFPT permittivity and Born charges with their ground state (18 atoms, 8 k-points, spin-polarised): 9.3 min on 16 vCPUs (Intel Xeon).", "PBEsol+U single point, 5 runs (18 atoms, spin-polarised): from 7 s (16 k-points, light settings) to 36 s (128 k-points) on 4 vCPUs (Intel Xeon), summing to 84 s.", "PBEsol+U search for the lowest filling of the orbitals, 2 runs (18 atoms, 8 k-points, spin-polarised, light settings): 6 to 41 s each on 4 vCPUs (Intel Xeon).", "PBEsol+U single point with band energies, 3 runs (18 atoms, 128 k-points, spin-polarised): from 8 s (bands at 22 k-points) to 32 s (bands at 20 k-points) on 16 vCPUs, summing to 60 s.", "PBEsol+U DFPT permittivity and Born charges with their ground state (18 atoms, 8 k-points, spin-polarised): 2.4 min on 4 vCPUs (Intel Xeon).", "PBEsol+U DFPT permittivity and Born charges with their ground state (18 atoms, 75 k-points, further k-points of its own for the field's response, spin-polarised): 23 s on 16 vCPUs (AMD EPYC).", "Together these used 3.5 vCPU-hours."]}}